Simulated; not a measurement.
{"formula": "YbAgO2", "space_group": "R-3m", "property": "band gap and magnetic moments under pressure", "method": {"name": "r²SCAN, from cells of slightly less and more volume with the shape and atoms relaxed, at 0 K", "program": "dft", "known_error": "In our tests of r²SCAN on nine mostly stiff crystals without moments, the gap's dE/d ln V was on average 1.0 eV from the measured one and its dE/dP 7 meV per GPa, though a soft crystal's error per GPa can be many times that, and those tests say nothing of a magnet's slopes."}, "notes": ["The slopes leave out spin–orbit coupling, which can change them.", "The remaining notes are on the crystal's structure and ground state.", "r²SCAN binds trivalent Yb too weakly, by about 0.6 eV for each Yb atom beyond its usual error, and divalent YbCl₂ by 0.4, in our tests against measurement. It also puts Yb's filled 4f levels too high, which narrows the gap of a compound of divalent Yb or closes it.", "Beside the open 4f shell of trivalent Ce, Eu or Yb, the gap in r²SCAN usually opens at the 4f levels, and was 4 to 8 times too narrow in our tests on five oxides.", "With spin–orbit coupling a gap in r²SCAN is usually too narrow, so it needn't be nearer the real one than the gap without.", "r²SCAN can choose the wrong magnetic order, or give one to a crystal that really has none."], "caution": "Some of these results are doubtful; see the notes after them.", "structure": {"cell": {"a": 3.435, "c": 18.54}, "sites": [["Ag", "3a", 0, 0, 0], ["Yb", "3b", 0, 0, 0.5], ["O", "6c", 0, 0, 0.1111]], "relaxed_in": "r²SCAN", "starting_structure": "a calculated one from the Materials Project"}, "values": {"gap_slope_with_pressure_meV_per_GPa": 1.9, "gap_slope_with_log_volume_eV": -0.22, "least_direct_gap_slope_with_log_volume_eV": -0.82, "log_moment_slope_with_log_volume": 0.01, "hydrostatic_bulk_modulus_GPa": 116}, "ground_state": {"method": "r²SCAN", "program": "dft", "energy_above_hull_meV_per_atom": 0, "band_gap_eV": 0.63, "band_gap_with_spin_orbit_eV": 0.44, "magnetic_order": "antiferromagnetic", "kind_of_order_is_decided_in_this_method": false}, "notes_on_the_results": {"notes": ["With 2% less and more volume (steps of 0.02 in ln V), and the shape and atoms relaxed, in the same magnetic order, the pressure changes by +2.42 and −2.23 GPa, which is a bulk modulus of 116 GPa. Each 1% of volume changes a by 0.42% and c by 0.17%.", "The r²SCAN gap changes by +3 meV when squeezed and by −5 meV when stretched, so dE/d ln V is −0.22 eV and dE/dP is 1.9 meV per GPa.", "The least direct gap changes by +15 meV when squeezed and by −17 meV when stretched, so its dE/d ln V is −0.82 eV and its dE/dP is 7.0 meV per GPa.", "The integral of the spin density's size, which is 0.26 μB per atom, changes by −0.01% when squeezed and by +0.01% when stretched, so d ln m/d ln V is 0.01.", "A slope of under 1 eV in the volume is within the method's error, so even its sign is unsure.", "The remaining notes are on the crystal's structure and ground state.", "The magnetic order is undecided, since the lowest states are too close to rank with confidence.", "The gap depends on the order: in r²SCAN and on the same k-points, another state, with a net moment of 1.0 μB per formula unit, has a gap that is 0.16 eV narrower."]}, "run_times": {"this_property": ["r²SCAN relaxation in a fixed cell, 5 runs (8 atoms, 361 k-points, spin-polarised): from 20 s (1 step) to 46 s (3 steps) on 16 vCPUs (AMD EPYC), summing to 2.8 min.", "r²SCAN single point with band energies, 3 runs (8 atoms, 361 k-points, bands at 40 k-points, spin-polarised): 63 to 90 s each on 4 vCPUs (AMD EPYC), summing to 3.6 min.", "Together these used 60 vCPU-minutes."]}}